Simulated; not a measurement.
{"formula": "LaCo2Zn", "space_group": "R-3m", "property": "altermagnetism and spin splitting", "method": {"name": "r²SCAN", "program": "dft", "known_error": "Its classing of a given order agreed with a second analysis for all 137 antiferromagnets in our tests, so it is as sure as the calculated order and structure."}, "notes": ["These values belong to the calculated collinear order, which may well not be the real one, and another order would have others.", "The remaining notes are on the crystal's structure and ground state.", "r²SCAN puts the magnetic metals Cr, Fe and Co too low in energy beside many of their compounds, so one that has been made can seem unstable, most of all where that element is among its competing phases.", "r²SCAN can give a metal moments that are too large, or that the real one lacks, and can choose the wrong order."], "values": {"is_altermagnet": false, "largest_spin_moment_within_a_sphere_μB": 1.69}, "structure": {"cell": {"a": 4.191, "c": 15.129}, "sites": [["La", "3a", 0, 0, 0], ["Co", "6c", 0, 0, 0.1804], ["Zn", "3b", 0, 0, 0.5]], "relaxed_in": "r²SCAN", "starting_structure": "a calculated one from the Alexandria database"}, "ground_state": {"method": "r²SCAN", "program": "dft", "energy_above_hull_meV_per_atom": 95, "magnetic_order": "antiferromagnetic"}, "notes_on_the_results": {"notes": ["In the calculated order, spins are parallel out to 4.86 Å, and opposed in all of the Co–Co pairs at 5.22 Å and in all at 5.46 Å. The real crystal's pattern can be another.", "It isn't an altermagnet, since a translation takes one spin's atoms to the other's, which makes the two spins' bands the same at every k-point. None of the orders that were searched is one.", "The remaining notes are on the crystal's structure and ground state.", "The crystal lies 95 meV per atom above another structure of this formula, one from Alexandria in space group Pmma."]}}